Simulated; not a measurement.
{"formula": "Ca2RuIrO6", "space_group": "C2/m", "property": "a calculation that gave no result", "of": {"calculation": "magnetocrystalline anisotropy", "settings": {"functional": "r2SCAN", "self-consistent": false}}, "method": {"name": "magnetocrystalline anisotropy, for the crystal as relaxed in r²SCAN", "program": "dft"}, "notes": ["The remaining notes are on the crystal's structure and ground state.", "The magnetic orders were compared without spin–orbit coupling, which is strong on Ru and Ir, and can change which is lowest.", "r²SCAN can choose the wrong magnetic order, or give one to a crystal that really has none."], "caution": "The crystal's structure or ground state is in some doubt; see the notes after the results.", "structure": {"cell": {"a": 9.762, "b": 3.158, "c": 7.287, "beta": 90.13}, "sites": [["Ca", "4i", 0.249, 0, 0.7519], ["Ru", "2a", 0, 0, 0], ["Ir", "2c", 0, 0, 0.5], ["O", "4i", 0.0743, 0, 0.2486], ["O", "4i", 0.3736, 0, 0.4517], ["O", "4i", 0.3732, 0, 0.052]], "relaxed_in": "r²SCAN", "starting_structure": "a calculated one, made by putting other elements into a structure from the Materials Project or the Crystallography Open Database and relaxing it with the learned potential PET-OMat"}, "ground_state": {"method": "r²SCAN", "program": "dft", "energy_above_hull_meV_per_atom": 6, "magnetic_order": "antiferromagnetic"}, "notes_on_the_results": {"notes": ["The anisotropy is not settled, since second variation couldn't be solved, and self-consistent runs alone aren't made for an order of so low a symmetry. The finest k-mesh has 72 points, with a smearing of 0.05 eV.", "The remaining notes are on the crystal's structure and ground state.", "In its magnetic order, a distortion strains the crystal by up to 0.5% and shifts atoms by up to 0.02 Å, which is averaged out in the structure that is given.", "Without a U, the gap in r²SCAN of a compound with moments on an open d shell can be several times too narrow."]}, "run_times": {"this_calculation": ["r²SCAN single point with force-theorem magnetic anisotropy, stopped by an error (20 atoms, 72 k-points, spin-polarised): 43 s on 16 vCPUs (AMD EPYC).", "r²SCAN single point (20 atoms, 72 k-points, spin-polarised): 23 s on 16 vCPUs (AMD EPYC).", "pymatgen, Ewald sums of magnetic dipoles: 1 s on 4 vCPUs (AMD EPYC).", "Together these used 18 vCPU-minutes."]}}